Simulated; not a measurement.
{"formula": "KBrF", "space_group": "I4/mmm", "property": "electric field gradients and quadrupole couplings", "method": {"name": "r²SCAN+rVV10", "program": "dft", "known_error": "In our tests on 74 crystals, 83 quadrupole couplings of various elements lay typically 10% from the measured ones, and within 25% four times in five, though small ones can be far off."}, "notes": ["The gradients are for atoms at rest. Vzz is the tensor's principal value of largest size. A coupling is the size of eQVzz/h, for the isotope's tabulated quadrupole moment Q (Stone, IAEA, INDC(NDS)-0833, 2021).", "The remaining notes are on the crystal's structure and ground state.", "The gap of a halide in r²SCAN+rVV10 is typically 25 to 35% too narrow, by our tests."], "values": {"sites": {"K": {"Vzz_1e21_V_per_m2": 0.67, "asymmetry": 0.0, "isotope": "39K", "quadrupole_coupling_size_MHz": 0.982, "highest_NQR_line_MHz": 0.491}, "Br": {"Vzz_1e21_V_per_m2": 97.8, "asymmetry": 0.0, "Vzz_axis": "along c (along its bonds to Br and F)", "isotope": "79Br", "quadrupole_coupling_size_MHz": 730, "highest_NQR_line_MHz": 365}, "F": {"Vzz_1e21_V_per_m2": 4.41, "asymmetry": 0.0}}}, "structure": {"cell": {"a": 3.796, "c": 19.243}, "sites": [["K", "4e", 0, 0, 0.1755], ["Br", "4e", 0, 0, 0.4385], ["F", "4e", 0, 0, 0.3098]], "relaxed_in": "r²SCAN+rVV10", "starting_structure": "a calculated one, made by putting other elements into a structure from the Materials Project or the Crystallography Open Database and relaxing it with the learned potential PET-OMat"}, "ground_state": {"method": "r²SCAN+rVV10", "program": "dft", "energy_above_hull_meV_per_atom": 0, "magnetic_order": "none"}, "notes_on_the_results": {"notes": ["By Löwdin's projections, Br's p orbital along the axis of Vzz holds 1.11 electrons, and the two across it 1.97 each on average. These counts move charge from anions to cations, so they compare only between sites with like neighbours, and to about 0.03 electron. In our tests such counts followed large changes of a gradient, but not always those of about 10%."]}, "run_times": {"this_property": ["r²SCAN+rVV10 single point with electric field gradients (6 atoms, 288 k-points): 11 s on 4 vCPUs (Intel Xeon).", "r²SCAN+rVV10 single point (6 atoms, 288 k-points): 18 s on 4 vCPUs (Intel Xeon).", "Together these used 1.9 vCPU-minutes."]}}